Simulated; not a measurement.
{"formula": "NiTiF6", "space_group": "Fm-3m", "property": "magnetic ground state among collinear orders", "method": {"name": "r²SCAN+U (U = 2.4 eV on Ni and 1.4 eV on Ti)", "program": "dft", "known_error": "On oxides and halides with a U in our tests, it told rightly whether a magnet has a net moment or is an antiferromagnet in 158 of 184, missed measured ordered moments by 0.3 μB on average, and gave an order to 10 of 11 that really have none. Its competing phases and elements may have used one too. Put on one zero, their energies agreed within 0.13 meV per atom in nine of ten, but about one magnetic run in fifty ended in another state."}, "notes": ["The moments are spins alone, and a site's is that within a sphere whose radius is about 0.4 of its atom's shortest bond.", "In our tests on five chlorides and bromides, the gap in r²SCAN with a U was up to 1.5 eV too narrow. We have tested no fluoride, whose gap may be several eV too narrow."], "caution": "Some of these results are doubtful; see the notes after them.", "structure": {"cell": {"a": 7.72}, "sites": [["Ni", "4a", 0, 0, 0], ["Ti", "4b", 0.5, 0.5, 0.5], ["F", "24e", 0.2578, 0, 0]], "relaxed_in": "r²SCAN+U (U = 2.4 eV on Ni and 1.4 eV on Ti)", "starting_structure": "a calculated one from the Alexandria database"}, "values": {"magnetic_order": "antiferromagnetic", "kind_of_order_is_decided_in_this_method": true, "net_moment_μB_per_formula_unit": 0.0, "site_moments_μB": {"Ni": [1.77, -1.77]}, "list_of_orders": [{"order": "the ground state's order (spins opposed in half of the Ni–Ni pairs at 5.46 Å)", "energy_meV_per_magnetic_atom": -2.9}, {"order": "spins opposed in 2/3 of the Ni–Ni pairs at 5.46 Å", "energy_meV_per_magnetic_atom": -0.1}, {"order": "parallel spins", "energy_meV_per_magnetic_atom": 0}, {"order": "no moments", "energy_meV_per_magnetic_atom": 3032}]}, "ground_state": {"method": "r²SCAN+U", "program": "dft", "energy_above_hull_meV_per_atom": 11}, "notes_on_the_results": {"notes": ["By their coarse meshes of k-points, the list's energies can be several meV off.", "The crystal lies 11 meV per atom above another structure of this formula, one from our own calculations in space group R-3.", "Spins are opposed in half of the Ni–Ni pairs at 5.46 Å and in all at 7.72 Å. The spins form alternating (111) layers, 4.5 Å apart.", "This is the lowest state found from four collinear starts. The list's distances and energies, per Ni, are from rougher runs with fewer k-points, on the structure relaxed from parallel spins. With the full k-points, and relaxed only where that promised a gain, this state lies 2.9 meV per Ni below parallel spins. Relaxing this order promised next to no gain, so its structure is the one to which the parallel start relaxed. In the list, the state at +3032 is a metal."]}}